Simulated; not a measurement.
{"formula": "Ra3CaU2O9", "space_group": "P-3m1", "property": "relaxed structure and formation energy", "method": {"name": "r²SCAN+U (U = 1 eV on uranium)", "program": "dft", "known_error": "On oxides and halides of Ce and uranium in our tests, it missed measured formation enthalpies by 0.04 eV per atom on average."}, "notes": ["DFT took every step of the relaxation. No distortion of lower symmetry was looked for, except any that an order of spins or orbitals brings, so the crystal may be unstable against one.", "The values with spin–orbit coupling rest on a further run, with no atom moved and the spins started along c. All the others leave it out.", "The hull is built from a list of measured and predicted phases of these elements, in the same method. Most of those were relaxed by a learned potential and then loosely by DFT, which in a few left the potential's cell as it was.", "The energies of the metals with a U, and of O₂, F₂ and Cl₂, each have a shift that is fitted to measured formation enthalpies.", "A label such as Ra1 counts that element's sites, in the structure's order.", "The formation energy is relative to bcc Ra, fcc Ca, uranium's fitted energy and O₂'s fitted energy.", "Our list of phases has no other structure of this formula, so none was compared.", "Nearly all the compounds of Ra from which the hull is built are copies of like elements' compounds, so a missing competing phase is likelier than usual.", "The moments on uranium are the spins alone, without the orbital moment, which opposes the spin and is usually as large or larger. The real moments on uranium, and their order, may be quite different, or they may vanish.", "Radium and uranium have no stable isotopes, so this crystal is radioactive.", "The formation energy isn't corrected for spin–orbit coupling.", "In our tests on UO₂, CeO₂ and CeF₃, the gap in r²SCAN+U was about 1 to 3 eV too narrow (against the measured gaps in Chen and Kaltsoyannis, J. Phys. Chem. C 126, 11426, 2022; Lukens et al., Chemical Science, 2023; and Itoh et al., Journal of Luminescence, 2009).", "With spin–orbit coupling a gap in r²SCAN+U is usually too narrow, so it needn't be nearer the real one than the gap without.", "r²SCAN+U can choose the wrong magnetic order, or give one to a crystal that really has none."], "caution": "Some of these results are doubtful; see the notes after them.", "values": {"formation_energy_eV_per_atom": -3.423, "energy_above_hull_meV_per_atom": 0, "band_gap_eV": 2.67, "gap_is_direct": false, "least_direct_gap_eV": 2.69, "density_g_per_cm3": 8.58, "volume_Å3_per_atom": 17.27, "magnetic_order": "antiferromagnetic", "kind_of_order_is_decided_in_this_method": true, "net_moment_μB_per_formula_unit": 0.0, "band_gap_with_spin_orbit_eV": 2.32, "dimensions_of_bonding": 3, "is_polar": false, "nearest_neighbours_Å": {"U–O": 2.09, "Ca–O": 2.32, "Ra–O": 3.05}, "neighbours": {"Ra1": "12 O at 3.12 Å [RaO₁₂ cuboctahedron]", "Ra2": "12 O (3 at 3.05, 6 at 3.13 and 3 at 3.21 Å) [RaO₁₂ cuboctahedron]", "Ca": "6 O at 2.32 Å [CaO₆ octahedron]", "U": "6 O (3 at 2.09 and 3 at 2.22 Å) [UO₆ octahedron]", "O1": "2 U at 2.22 Å (180° apart) and 4 Ra (2 at 3.12 and 2 at 3.21 Å)", "O2": "1 U at 2.09 Å, 1 Ca at 2.32 Å and 4 Ra (1 at 3.05, 1 at 3.12 and 2 at 3.13 Å)"}, "shortest_distances_of_other_pairs_Å": {"Ra–U": 3.72, "Ra–Ca": 3.79}, "lowest_mixture_of_other_formulas": [{"formula": "Ra4CaU3O12", "space_group": "I4/mmm", "share_of_atoms": 0.667, "formation_energy_eV_per_atom": -3.411, "structure_is_by_analogy": true}, {"formula": "Ra2CaUO6", "space_group": "C2/m", "share_of_atoms": 0.333, "formation_energy_eV_per_atom": -3.341, "structure_is_by_analogy": true}], "energy_above_that_mixture_meV_per_atom": -36}, "structure": {"cell": {"a": 6.246, "c": 7.668}, "sites": [["Ra", "1a", 0, 0, 0], ["Ra", "2d", "1/3", "2/3", 0.3471], ["Ca", "1b", 0, 0, 0.5], ["U", "2d", "1/3", "2/3", 0.8317], ["O", "3e", 0.5, 0, 0], ["O", "6i", 0.1744, 0.8256, 0.6758]], "relaxed_in": "r²SCAN+U (U = 1 eV on uranium)", "before_relaxation": {"source": "a guess, made by putting other elements into another crystal's structure, with its cell estimated from like compounds, by learned potentials and a fit to DFT's volumes", "space_group": "P-3m1", "cell": {"a": 6.27, "c": 7.691}, "sites": [["Ra", "1a", 0, 0, 0], ["Ra", "2d", "1/3", "2/3", 0.3523], ["Ca", "1b", 0, 0, 0.5], ["U", "2d", "1/3", "2/3", 0.8317], ["O", "3e", 0.5, 0, 0], ["O", "6i", 0.1739, 0.8261, 0.6746]]}}, "notes_on_the_results": {"notes": ["Through its 12 O, Ra1 shares faces with 6 Ra, 2 Ca and 6 U, and corners with 12 Ra. Through its 12 O, Ra2 shares faces with 6 Ra, 3 Ca and 5 U, and corners with 12 Ra. Through its 6 O, Ca shares faces with 8 Ra, and corners with 6 U. Through its 6 O, U shares faces with 8 Ra, and corners with 3 Ca and 3 U (U–O–U 180°).", "The relaxed crystal is itself among the listed phases, one built by analogy with a form of Ba₃CaU₂O₉.", "Occupations of the f shells' natural orbitals, out of 1 for each spin, with U = 1 eV on uranium: U, majority 1.00, 0.23 × 3, 0.09, 0.08 × 2 and minority 0.18, 0.17 × 2, 0.09, 0.08 × 2, 0.00. These 5f orbitals are found without spin–orbit coupling, which would mix them, so the real states are combinations of them.", "The electrons with a U may settle in several states, and this is the lowest that a search found in this cell.", "The band gap is indirect, from K to Γ. The least direct gap lies at Γ."]}, "run_times": {"relaxation_and_ground_state": ["r²SCAN+U single point, 12 runs: from 13 s (15 atoms, 36 k-points, light settings) to 1.8 min (15 atoms, 144 k-points, spin-polarised) on 4 vCPUs (Intel Xeon), summing to 7.6 min.", "r²SCAN+U single point, 4 runs (30 atoms, spin-polarised, light settings): from 23 s to 33 s (both of those: 18 k-points) on 16 vCPUs (Intel Xeon), summing to 2.0 min.", "r²SCAN+U search for the lowest filling of the orbitals, 2 runs (15 atoms, 18 k-points, spin-polarised, light settings): 30 s to 1.9 min each on 4 vCPUs (Intel Xeon).", "r²SCAN+U relaxation (15 atoms, 36 k-points, spin-polarised, 7 steps): 43 s on 16 vCPUs (Intel Xeon).", "r²SCAN+U single point with band energies, 2 runs (15 atoms, 144 k-points, spin-polarised): 22 s (bands at 12 k-points) and 50 s (bands at 39 k-points) on 16 vCPUs.", "r²SCAN+U single point with band energies (15 atoms, 36 k-points, bands at 11 k-points, spin-polarised): 48 s on 4 vCPUs (Intel Xeon).", "r²SCAN+U+SOC single point with band energies, 2 runs (15 atoms, 36 k-points): 55 s (bands at 11 k-points) and 5.8 min (with a search for the band edges over many further k-points) on 16 vCPUs.", "Together these used 3.6 vCPU-hours."]}}